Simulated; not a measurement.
{"formula": "MgBi2", "space_group": "Cmcm", "property": "electric field gradients and quadrupole couplings", "method": {"name": "r²SCAN+rVV10", "program": "dft", "known_error": "In our tests on 74 crystals, 83 quadrupole couplings of various elements lay typically 10% from the measured ones, and within 25% four times in five, though small ones can be far off."}, "notes": ["The gradients are for atoms at rest. Vzz is the tensor's principal value of largest size. A coupling is the size of eQVzz/h, for the isotope's tabulated quadrupole moment Q (Stone, IAEA, INDC(NDS)-0833, 2021, and for Bi arXiv:2503.19488). A site's number counts its element's sites in the structure's order. The gradients are calculated with harder PAW data than usual, which can change the gradients at elements other than Bi by about a tenth.", "Spin–orbit coupling is left out, which can move the gradients at and beside Bi. In our tests it moved some heavy elements' by next to nothing, and Bi's in Bi₂Se₃ by over half."], "caution": "Some of these results are doubtful; see the notes after them.", "structure": {"cell": {"a": 3.447, "b": 17.556, "c": 5.54}, "sites": [["Mg", "4c", 0, 0.0612, 0.25], ["Bi", "4c", 0, 0.4143, 0.25], ["Bi", "4c", 0, 0.7078, 0.25]], "relaxed_in": "r²SCAN+rVV10", "starting_structure": "a calculated one from the Materials Project"}, "values": {"sites": {"Mg": {"Vzz_1e21_V_per_m2": -0.91, "asymmetry": 0.89, "isotope": "25Mg", "quadrupole_coupling_size_MHz": 4.39, "highest_NQR_line_MHz": 1.18}, "Bi1": {"Vzz_1e21_V_per_m2": -22.4, "asymmetry": 0.8, "Vzz_axis": "along b", "isotope": "209Bi", "quadrupole_coupling_size_MHz": 229, "highest_NQR_line_MHz": 36.1}, "Bi2": {"Vzz_1e21_V_per_m2": 25.5, "asymmetry": 0.98, "isotope": "209Bi", "quadrupole_coupling_size_MHz": 260, "highest_NQR_line_MHz": 39.8}}}, "ground_state": {"method": "r²SCAN+rVV10", "program": "dft", "energy_above_hull_meV_per_atom": 137, "magnetic_order": "none"}, "notes_on_the_results": {"notes": ["By Löwdin's projections, Bi1's p orbital along the axis of Vzz holds 1.33 electrons, and the two across it 1.24 each on average; Bi2's p orbital along the axis of Vzz holds 0.99 electrons, and the two across it 1.17 each on average. These counts move charge from anions to cations, so they compare only between sites with like neighbours, and to about 0.03 electron. In our tests an imbalance of under 0.2 electron followed the gradient poorly.", "At Mg, a coarser mesh of k-points may change the gradient by up to a quarter, or by 0.04 × 10²¹ V/m² where it is small.", "Where the asymmetry is near 1, Vzz's sign and axis say little.", "The remaining notes are on the crystal's structure and ground state.", "The crystal's relaxation moved far from the starting structure.", "Another structure of this formula, one from the Materials Project in space group C2/m, lies 26 meV per atom below the crystal."]}, "run_times": {"this_property": ["r²SCAN+rVV10 single point with electric field gradients, 2 runs (6 atoms, 800 eV cutoff): 24 s (1,120 k-points) and 38 s (2,496 k-points) on 16 vCPUs (AMD EPYC).", "r²SCAN+rVV10 single point (6 atoms, 560 k-points): 23 s on 4 vCPUs (AMD EPYC).", "Together these used 18 vCPU-minutes."]}}